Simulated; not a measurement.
{"formula": "Ti2C", "space_group": "R-3m", "property": "optical response and colour of a metal", "method": {"name": "r²SCAN", "program": "dft", "known_error": "In our tests on 21 metals, its reflectance near 633 nm missed the measured one by 4 percentage points in the median, but by 19 to 28 in copper, TiN and AuAl₂, and in an earlier test by 38 in VN."}, "notes": ["The spectrum is that of independent particles, without local fields or spin–orbit coupling. The free electrons' damping isn't calculated, but taken as 0.1 eV. The transitions between bands are smeared by 0.1 eV, and their lifetimes, which would smooth peaks and dips, are left out.", "A reflectance is a flat surface's at normal incidence, and the colour is that of its mirror reflection in daylight. They and ε are means over polarisations. The film is free-standing and has that mean ε, and the sunlight is AM1.5G. The sphere is far smaller than the wavelength, and a value for a range is a mean over photon energy.", "The lowest plasmon is taken as the first energy at which ε₁ rises through zero with an ε₂ under 2, or under 5 if that zero is sharp. The strongest peak of energy loss can lie far higher. Over 8 eV ε₁ often grazes zero, so the plasmon can be many eV wide, and another zero could have counted. Its energy hasn't been tested against measurement."], "caution": "The crystal's structure or ground state is in some doubt; see the notes after the results.", "structure": {"cell": {"a": 3.078, "c": 14.462}, "sites": [["Ti", "6c", 0, 0, 0.2548], ["C", "3a", 0, 0, 0]], "relaxed_in": "r²SCAN", "starting_structure": "a calculated one from the Alexandria database"}, "values": {"unscreened_plasma_energy_of_free_electrons_eV": 3.73, "least_unscreened_plasma_energy_over_polarisations_eV": 3.0, "polarisation_of_plasmon_and_onset": "across c", "lowest_plasmon_eV": 13.66, "interband_onset_eV": null, "reflectance_percent": {"450 nm": 39, "550 nm": 45, "633 nm": 48, "650 nm": 49}, "permittivity_at_633_nm": {"ε1": 0.2, "ε2": 14}, "interband_ε2": {"0.5 eV": 37, "0.75 eV": 30, "1 eV": 25, "1.25 eV": 24, "1.5 eV": 26, "2 eV": 14, "3 eV": 11, "5 eV": 11}, "colour_CIELAB": {"L*": 73, "a*": 1, "b*": 6, "C*": 6}, "sunlight_absorbed_by_an_opaque_piece_percent": 48, "daylight_through_a_10_nm_film_percent": 33, "width_of_hyperbolic_range_eV": 0.0, "absorption_of_a_small_sphere_in_water_um2_per_um3": {"400 to 700 nm": 17, "700 to 1350 nm": 6.0}, "mean_interband_ε2_from_800_to_2500_nm": 28}, "ground_state": {"method": "r²SCAN", "program": "dft", "energy_above_hull_meV_per_atom": 20, "magnetic_order": "none"}, "notes_on_the_results": {"notes": ["The free electrons' plasma energy is 3.73 eV (4.0 across c and 3.0 along c). The plasmon is given for light polarised across c, where the crystal conducts best. That polarisation's ε₁ first rises through zero at 1.25 eV, but with an ε₂ of 19 that is too damped to count as a plasmon. The lowest zero that is sharp, or has little loss, is the plasmon at 13.66 eV.", "Up to 8 eV, the mean ε₂ of the transitions between bands has local peaks of 39 at 0.6 eV, 13 at 3.6 eV and 12 at 6.3 eV. For light polarised across c, the ε₂ of the transitions between bands is already over 1 at 0.3 eV, the lowest energy that is looked at, so no onset is given. A clear window, in which it stays under 1 just above the plasmon, is looked for only where the plasmon lies under 5 eV.", "At 633 nm, by axis, ε is 1.5 + 13i across c and −2.3 + 17i along c. Depending on the polarisation, it reflects 45% across c and 54% along c, a contrast of 9 points.", "The absorption of a small sphere of it in water has no strong, clear peak between 0.5 and 5 eV, but rises to 44 μm² per μm³ by 5 eV. The sphere's plasmon needs ε₁ near −3.5 and a small ε₂.", "From 1.87 eV to 2.74 eV, ε₁ is negative for one polarisation and positive for another, and that is the widest of several such stretches. But to count as hyperbolic it has to be larger in size than ε₂ in both, and no such range is 0.05 eV wide. Within that stretch it comes nearest at 1.97 eV, where ε is 1.6 + 13i across c and −2.1 + 17i along c.", "The remaining notes are on the crystal's structure and ground state.", "Another structure of this formula, one from the Materials Project in space group Fd-3m, lies 15 meV per atom below the crystal."]}, "run_times": {"this_property": ["r²SCAN single point with independent-particle optics (3 atoms, 1,728 k-points, 24 empty bands): 6.8 min on 4 vCPUs (AMD EPYC)."]}}